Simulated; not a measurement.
{"formula": "Mg2TaN3", "space_group": "C2/m", "property": "surface energy and band edges", "of": {"face": "(1 0 -1)", "termination": "Mg2TaN3, with Mg2TaN3 at 2.19 Å beneath it as cut"}, "method": {"name": "r²SCAN on a slab, with HSE06 for the band edges that are marked so", "program": "dft", "known_error": "In our tests on ten faces, ionisation energies were on average 0.4 eV off in HSE06 and 0.8 in r²SCAN, and up to 1.1 and 1.7 too low (MgO), and seven faces' affinities 0.3 and 0.4 eV off on average, and up to 0.9 and 1.2; the surface energy is untested."}, "notes": ["The cut breaks 14.0 Mg–N (2.16 to 2.27 Å) and 7.0 Ta–N (2.10 Å) bonds per nm², for the two new faces together.", "The slab is bare and stoichiometric. A learned potential (PET-OMat) chose its cut and starting positions, from which r²SCAN relaxed it, with its middle held. A reconstruction may have been missed.", "The values leave out spin–orbit coupling.", "The remaining notes are on the crystal's structure and ground state.", "The gap in r²SCAN is typically 20 to 30% too narrow, by our tests."], "structure": {"cell": {"a": 5.35, "b": 9.251, "c": 5.351, "beta": 109.64}, "sites": [["Mg", "2a", 0, 0, 0], ["Mg", "2d", 0, 0.5, 0.5], ["Mg", "4g", 0, 0.3372, 0], ["Ta", "4h", 0, 0.168, 0.5], ["N", "4i", 0.2308, 0, 0.7377], ["N", "8j", 0.2479, 0.1743, 0.2672]], "relaxed_in": "r²SCAN", "starting_structure": "a guess, made by putting other elements into another crystal's structure, and relaxing or resizing it with learned potentials", "slab": {"atoms": 96, "thickness_A": 17.5, "surface_cell": {"a": 6.17, "b": 9.25, "gamma": 90.0}}}, "values": {"surface_energy_J_per_m2": 1.26, "ionisation_energy_eV": 4.51, "electron_affinity_eV": 2.97, "ionisation_energy_hse06_eV": 4.91, "electron_affinity_hse06_eV": 2.76, "gap_at_face_eV": 1.54, "tensile_surface_stress_averaged_over_directions_N_per_m": 3.2, "outer_atoms_move_out_from_slab_middle_A": {"N": {"least": -0.02, "greatest": 0.08}, "Mg": 0.02, "Ta": -0.14}}, "ground_state": {"method": "r²SCAN", "program": "dft", "energy_above_hull_meV_per_atom": 0, "magnetic_order": "none"}, "run_times": {"this_property": ["The learned potential PET-OMat, first guess at the structure, which DFT may not use (12 atoms): 10 s on 4 vCPUs (AMD EPYC).", "The learned potential PET-OMat, screening and relaxations of candidate slabs, 3 runs (at most 128 atoms): from 58 s (1 face) to 8.7 min (17 faces) on 16 vCPUs (AMD EPYC), summing to 11 min.", "r²SCAN relaxation in a fixed cell, 6 runs (6 k-points, cell with vacuum): from 11 s (48 atoms, 5 steps) to 49 s (96 atoms, 8 steps) on 16 vCPUs (AMD EPYC), summing to 2.5 min.", "r²SCAN single point, 8 runs (cell with vacuum): from 11 s (48 atoms, 6 k-points) to 38 s (96 atoms, 12 k-points) on 16 vCPUs (AMD EPYC), summing to 2.7 min.", "r²SCAN single point, 4 runs: from 8 s (12 atoms, 132 k-points) to 36 s (60 atoms, 4 k-points, cell with vacuum) on 4 vCPUs (AMD EPYC), summing to 61 s.", "r²SCAN single point with band energies, 3 runs (cell with vacuum): from 55 s (96 atoms, 12 k-points, bands at 14 k-points) to 62 s (96 atoms, 9 k-points, bands at 20 k-points) on 16 vCPUs (AMD EPYC), summing to 2.9 min.", "r²SCAN single point with band energies, 2 runs (12 atoms, bands at 1 k-point): 5 s (63 k-points) and 6 s (84 k-points) on 4 vCPUs (AMD EPYC).", "HSE06 single point with band energies (12 atoms, 84 k-points, bands at 2 k-points): 18 s on 16 vCPUs (AMD EPYC).", "HSE06 single point, 3 runs (cell with vacuum): from 6.5 min (48 atoms, 6 k-points) to 14 min (60 atoms, 4 k-points) on 16 vCPUs (AMD EPYC), summing to 33 min.", "Together these used 14 vCPU-hours.", "These runs were for 3 cuts of its faces together."]}}